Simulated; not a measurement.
{"formula": "TlDySe2", "space_group": "R-3m", "property": "dielectric response", "method": {"name": "r²SCAN perturbation theory for the field, and r²SCAN+rVV10 finite displacements for the vibrations, at 0 K", "program": "our DFT code", "known_error": "In our tests against measurements, in r²SCAN, electronic permittivities of main-group and closed-shell compounds were typically 4% too high (65 crystals), and static ones from 20 to 40 were 16% off (20, mostly measured at room temperature), but no tested crystal had 4f in the core without being an oxide."}, "notes": ["In our tests on crystals that have gaps under 1.5 eV and no Pb or Bi, the electronic permittivity was up to 40% off.", "The indices and the reflectance, at normal incidence, hold well below the gap and above the vibrations, and the polarisability is by Clausius and Mossotti's relation. A single permittivity is a mean over directions, and the single index and the reflectance follow from the mean electronic permittivity. The principal indices are listed lowest first, and the birefringence is their spread.", "Tensors have x along a and y in the plane of a and b, and a Born tensor is that of the atom at its site's listed position, with a row for each direction of the field.", "The listed frequencies are harmonic, at Γ and transverse, with each degenerate set given once. Stability away from Γ wasn't calculated.", "The values leave out spin–orbit coupling.", "The remaining notes are on the crystal's structure and ground state.", "Dy is calculated as trivalent, with its 4f electrons held in the core, so their moment and levels are left out. Its PAW file is pslibrary's, regenerated with an added f projector that was set by agreement with VASP.", "The gap in r²SCAN+rVV10 is typically 20 to 30% too narrow, by our tests.", "The ground state's values with spin–orbit coupling are our DFT code's without it, plus the changes that VASP finds in r²SCAN, since our DFT code can't add it with our PAW files that hold 4f electrons in the core."], "structure": {"cell": {"a": 4.127, "c": 23.085}, "sites": [["Tl", "3a", 0, 0, 0], ["Dy", "3b", 0, 0, 0.5], ["Se", "6c", 0, 0, 0.2353]], "relaxed_in": "r²SCAN+rVV10", "starting_structure": "a calculated one from the Materials Project"}, "values": {"static_permittivity": 21.0, "electronic_permittivity": 7.47, "ionic_permittivity": 13.5, "refractive_index": 2.73, "principal_refractive_indices": [2.691, 2.691, 2.816], "birefringence": 0.125, "reflectance_below_the_gap": 0.216, "electronic_polarisability_Å3_per_formula_unit": 18.5, "static_permittivity_tensor": [[18.9, 0, 0], [0, 18.9, 0], [0, 0, 25.0]], "electronic_permittivity_tensor": [[7.24, 0, 0], [0, 7.24, 0], [0, 0, 7.93]], "born_charges_e": [{"site": "Tl", "mean": 2.2, "tensor": [[1.69, 0, 0], [0, 1.69, 0], [0, 0, 3.22]]}, {"site": "Dy", "mean": 3.75, "tensor": [[4.24, 0, 0], [0, 4.24, 0], [0, 0, 2.78]]}, {"site": "Se", "mean": -2.98, "tensor": [[-2.96, 0, 0], [0, -2.96, 0], [0, 0, -3.0]]}], "infrared_active_frequencies_cm-1": [44, 67, 126, 165], "permittivity_that_each_adds": [1.68, 4.74, 6.12, 0.95], "other_optical_frequencies_cm-1": [133, 167], "highest_polar_longitudinal_frequency_cm-1": 200}, "ground_state": {"method": "r²SCAN+rVV10", "program": "our DFT code", "energy_above_hull_meV_per_atom": 0, "magnetic_order_without_4f_moments": "none"}, "notes_on_the_results": {"notes": ["Of the 13.5 that the ions add to the mean permittivity, 6.12 comes from the vibration at 126 cm⁻¹ (kinetic energy 55% Se and 44% Dy), 4.74 from that at 67 cm⁻¹ (59% Tl and 33% Se) and 1.68 from that at 44 cm⁻¹ (61% Tl, 25% Dy and 14% Se). The polar vibrations' mean frequency, weighted by what each adds and taken over inverse squares, is 76 cm⁻¹.", "The lowest optical vibration's kinetic energy is 61% Tl, 25% Dy and 14% Se, and the highest one's 100% Se.", "The structure's symmetry forbids piezoelectricity."]}, "run_times": {"this_property": ["Our DFT code, r²SCAN+rVV10 finite-difference Γ-point phonons with their ground state (4 atoms, 196 k-points): 63 s on 16 vCPUs (AMD EPYC).", "Our DFT code, r²SCAN DFPT permittivity and Born charges with their ground state (4 atoms, 196 k-points, 256-point k-mesh for the field's response in a reduced basis, 2,376-point k-mesh for the sum of the electric susceptibility): 4.0 min on 4 vCPUs (AMD EPYC).", "Together these used 33 vCPU-minutes."]}}